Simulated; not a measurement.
{"property": "how strain changes a hop's barrier", "host": "3C-SiC", "formula": "SiC", "defect": "an interstitial N", "symbol": "N_i", "method": "Plane-wave PAW DFT, in a supercell of 256 sites with one k-point away from Γ, Gaussian smearing of 0.01 eV and no symmetry, at 0 K and without vibrations, dispersion or spin–orbit coupling. The starts are the lowest form and the highest saddle of the lowest path for long-range travel that a search with elastic bands had found in r²SCAN, without strain and with an older build. r²SCAN relaxed the atoms to 0.005 eV/Å without strain, and to 0.01 at each strain of the series. The saddle, to twice those forces, came from a minimum-mode search that tested its curvature and order once but not its ends, and was mostly followed by relaxations across that mode and our own Newton steps along it. HSE06 and PBEsol each moved the atoms again, without strain. Each method has its own lattice and elastic constants, and its cutoff's middle is 570 eV in r²SCAN, 510 eV in HSE06 and 510 eV in PBEsol. Each relaxed cell was searched for lower electronic states, with an open shell's net spin held. A strained one starts from the unstrained structure and magnetic order, so another form may come lower under strain. Dipoles come from the stress less the perfect supercell's, averaged over the defect's own symmetry. Charged formation energies have Kumagai and Oba's correction, with r²SCAN's static permittivity and its slope in the strain. Their dipoles take the band edge's own slope, in place of the program's estimated offset. A barrier is a plain difference of energies.", "known_error": "This kind missed its check against measurements. The main methods missed five measured migration volumes, all small, by 93% of their mean size on average. Only one was in a host with a gap, germanium, where r²SCAN has the right sign but over twice the size. No saddle's anisotropy was checked. A migration volume can depend on the supercell's size, mostly in oxides and Ge. In r²SCAN a larger supercell changed 13 of 77 migration volumes by over 10% and 0.5 Å³, with a median of 19% among those. Ten of them were among the 32 in oxides, and two among the five in Ge.", "definitions": "Strain and stress are positive in tension. The conventional cell's a lies along x and its b in the plane of x and y, and tensors are listed as xx, yy, zz, yz, xz and xy. The elastic dipole is minus the formation energy's slope in the strain, with the atoms' chemical potentials fixed. The relaxation volume is that energy's slope in the pressure, where 1 Å³ is 6.24 meV/GPa. It's the crystal's change of volume at a fixed number of sites. An atom's listed neighbours are only its nearest, and may leave out bonds that are over about a tenth longer. A charged defect's values depend on where its electrons go, and have the Fermi level tied to the valence band's top unless they name the conduction band. Where a strain splits either edge, dipoles and slopes take its mean. The barrier is the saddle's energy over the lowest form's, which needn't lie beside it, and leaves out the defect's formation. The migration dipole is the saddle's less the mean over the lowest form's orientations, and a positive migration volume means that pressure raises the barrier. Under biaxial strain the crystal is a film on the named plane with a free face, and under uniaxial stress a bar along the named direction with free sides, both by linear elasticity. Slopes are for the printed orientation under each equivalent plane or direction. The series takes at each sign the one that lowers the energy most, as if the defect could turn, and does so for the form and the saddle separately, so it gives the easiest copy of this hop, which needn't be enough for long-range travel. The barrier's slopes hold only while a strain splits the lowest form's orientations by less than kT.", "notes": ["By the search, a change of spin on the way could lower the barrier.", "This charge needn't be the stable one at a given Fermi level."], "host_crystal": {"space_group": "F-43m", "a_b_c_Å": {"r²SCAN": [4.357, 4.357, 4.357], "HSE06": [4.349, 4.349, 4.349], "PBEsol": [4.356, 4.356, 4.356]}, "volume_per_atom_Å3": {"r²SCAN": 10.34, "HSE06": 10.28, "PBEsol": 10.34}, "bulk_modulus_GPa": {"r²SCAN": 226, "HSE06": 232, "PBEsol": 221}, "elastic_constants_in_r²SCAN_GPa": {"C11": 413, "C12": 133, "C44": 260}, "band_gap_eV": {"r²SCAN": 1.72, "HSE06": 2.22, "PBEsol": 1.24}, "gap_under_pressure_meV_per_GPa": {"r²SCAN": -2.8, "HSE06": -2.6, "PBEsol": -4.0}}, "lowest_form": {"charge": 1, "net_spin_μB": 2, "structure_in_r²SCAN": {"point_group_within_0.04_Å": "mm2", "in_words": "One N has 1 C at 1.33 Å and 2 Si at 1.76 Å, and lies 0.75 Å from a site of C, which in the perfect crystal has 4 neighbours at a mean 1.89 Å. One C has 1 N at 1.33 Å and 2 Si at 1.83 Å, and lies 0.58 Å from a site of C, which in the perfect crystal has 4 neighbours at a mean 1.89 Å. The largest moments, in μB, are 0.66 on C, 0.51 on N, 0.10 on Si and 0.10 on Si.", "nearest_atoms_Å": ["C 0.00 0.00 0.66", "N 0.00 0.00 -0.66", "Si -1.18 -1.18 -1.24", "Si 1.18 1.18 -1.24", "Si 1.19 -1.19 1.39", "Si -1.19 1.19 1.39"]}, "Bader_charges_and_volumes_in_r²SCAN": "N -1.80 e and 11.1 Å³; C -0.81 e and 10.9 Å³; the perfect host's C -2.89 e and 16.5 Å³; the perfect host's Si +2.89 e and 4.2 Å³", "elastic_dipole_eV": {"r²SCAN": [10.3, 10.3, 24.8, 0.0, 0.0, -1.7], "HSE06": [10.4, 10.4, 24.6, 0.0, 0.0, -1.8], "PBEsol": [10.0, 10.0, 23.5, 0.0, 0.0, -1.5]}, "relaxation_volume_Å3": {"r²SCAN": 10.7, "HSE06": 10.4, "PBEsol": 10.5}, "relaxation_volume_with_the_Fermi_level_at_the_conduction_band_Å3": {"r²SCAN": 10.2, "HSE06": 10.0, "PBEsol": 9.8}}, "saddle": {"charge": 1, "net_spin_μB": 2, "structure_in_r²SCAN": {"point_group_within_0.04_Å": "m", "in_words": "One N lies between the sites, with 1 C at 1.39 Å and 1 Si at 1.64 Å. One Si has 1 N at 1.64 Å and 2 C at 1.80 Å, and lies 0.76 Å from a site of Si, which in the perfect crystal has 4 neighbours at a mean 1.89 Å. The largest moments, in μB, are 0.51 on N, 0.24 on Si and 0.15 on C.", "nearest_atoms_Å": ["Si -0.22 -0.76 -0.22", "N 0.22 0.76 0.22", "C 1.15 1.21 1.15", "C 1.21 -1.37 -1.13", "C -1.13 -1.37 1.21"]}, "Bader_charges_and_volumes_in_r²SCAN": "N -1.39 e and 10.2 Å³; Si +2.53 e and 5.5 Å³", "elastic_dipole_eV": {"r²SCAN": [8.0, 23.4, 8.0, 3.6, -3.5, 3.6], "HSE06": [7.9, 22.8, 7.9, 3.7, -3.3, 3.7], "PBEsol": [7.7, 21.4, 7.7, 3.9, -2.6, 3.9]}, "relaxation_volume_Å3": {"r²SCAN": 9.3, "HSE06": 8.9, "PBEsol": 8.9}, "relaxation_volume_with_the_Fermi_level_at_the_conduction_band_Å3": {"r²SCAN": 8.8, "HSE06": 8.5, "PBEsol": 8.2}}, "hop": {"largest_moves_between_its_ends": "N by (1.1, 0.2, 0.4) Å and Si by (-0.3, 0.7, -0.5) Å", "barrier_eV": {"r²SCAN": 2.71, "HSE06": 2.72, "PBEsol": 2.2}, "migration_dipole_eV": {"r²SCAN": [-7.2, 8.3, -7.2, 3.6, -3.5, 3.6], "HSE06": [-7.2, 7.7, -7.2, 3.7, -3.3, 3.7], "PBEsol": [-6.8, 6.9, -6.8, 3.9, -2.6, 3.9]}, "migration_volume_Å3": {"r²SCAN": -1.4, "HSE06": -1.5, "PBEsol": -1.6}, "slopes_of_the_barrier": {"meV_per_%_of_biaxial_strain": {"(0 0 1), (1 0 0)": {"r²SCAN": -58, "HSE06": -53, "PBEsol": -49}, "(0 1 0)": {"r²SCAN": 197, "HSE06": 196, "PBEsol": 185}}, "meV_per_%_of_strain_under_uniaxial_stress": {"[1 1 0], [0 1 1]": {"r²SCAN": -64, "HSE06": -63, "PBEsol": -62}, "[1 -1 0], [0 1 -1]": {"r²SCAN": 3, "HSE06": 6, "PBEsol": 11}, "[1 0 -1]": {"r²SCAN": 72, "HSE06": 72, "PBEsol": 74}, "[1 0 1]": {"r²SCAN": 137, "HSE06": 134, "PBEsol": 122}}}, "classical_rates_with_an_assumed_prefactor_of_1e13_per_s": {"at_400_°C": {"log10_of_hops_per_s": {"r²SCAN": -7.3, "HSE06": -7.4, "PBEsol": -3.5}, "factor_at_1_GPa_of_pressure": {"r²SCAN": 1.2, "HSE06": 1.2, "PBEsol": 1.2}, "range_of_the_methods_in_decades": 3.9}, "at_1000_°C": {"log10_of_hops_per_s": {"r²SCAN": 2.3, "HSE06": 2.2, "PBEsol": 4.3}, "factor_at_1_GPa_of_pressure": {"r²SCAN": 1.1, "HSE06": 1.1, "PBEsol": 1.1}, "range_of_the_methods_in_decades": 2.0}}}, "agreement_of_the_methods": "Each of the defect's volumes and slopes has 3 methods. Of the 11 that aren't close to zero, they agree on every sign, and their range is a median 6% of the largest size.", "series_in_r²SCAN": {"hydrostatic_pressure": {"volume_change_%": [-1.5, 0.0, 1.5], "pressure_GPa": [3.51, 0.0, -3.29], "lowest_form": {"mean_distance_from_N_to_its_1_nearest_C_Å": [1.325, 1.328, 1.33]}, "saddle": {"mean_distance_from_N_to_its_1_nearest_C_Å": [1.385, 1.388, 1.392]}, "barrier_eV": [2.678, 2.709, 2.738]}, "biaxial_strain_on_(0 0 1)_unless_another_is_named": {"strain_%": [-2.0, -1.0, 0.0, 1.0, 2.0], "stress_GPa": [-9.86, -4.76, 0.0, 4.44, 8.6], "volume_change_per_unit_strain": 1.35, "lowest_form": {"plane": ["(0 0 1)", "(0 0 1)", null, "(0 1 0)", "(0 1 0)"], "mean_distance_from_N_to_its_1_nearest_C_Å": [1.321, 1.324, 1.328, 1.329, 1.331]}, "saddle": {"plane": ["(0 1 0)", "(0 1 0)", null, "(0 0 1)", "(0 0 1)"], "mean_distance_from_N_to_its_1_nearest_C_Å": [1.373, 1.381, 1.388, 1.388, 1.389]}, "barrier_eV": [2.645, 2.674, 2.709, 2.728, 2.739]}, "uniaxial_stress_along_[1 1 0]_unless_another_is_named": {"strain_%": [-1.0, 0.0, 1.0], "stress_GPa": [-5.02, 0.0, 4.75], "volume_change_per_unit_strain": 0.72, "lowest_form": {"direction": ["[1 1 0]", null, "[1 0 -1]"], "mean_distance_from_N_to_its_1_nearest_C_Å": [1.326, 1.328, 1.329]}, "saddle": {"direction": ["[1 0 1]", null, "[1 1 0]"], "mean_distance_from_N_to_its_1_nearest_C_Å": [1.379, 1.388, 1.388]}, "barrier_eV": [2.677, 2.709, 2.687]}}, "run_times": ["r²SCAN relaxation and search for lower states of the perfect supercell, in the DFT code (256 atoms): 160 s on 8 vCPUs (AMD EPYC).", "r²SCAN relaxation and search for lower states, in the DFT code (257 atoms): 678 s on 8 vCPUs (Intel Xeon).", "r²SCAN relaxations and searches for lower states under strain of the perfect supercell, in the DFT code, 6 runs (256 atoms): 246 to 1,763 s each on 8 vCPUs (AMD EPYC, Intel Xeon).", "r²SCAN relaxations and searches for lower states under strain, in the DFT code (257 atoms): 1,738 s on 8 vCPUs (AMD EPYC).", "r²SCAN saddle search and search for lower states, in the DFT code (257 atoms): 3,410 s on 8 vCPUs (Intel Xeon).", "r²SCAN saddle searches and searches for lower states under strain, in the DFT code (257 atoms): 6,510 s on 8 vCPUs (Intel Xeon).", "HSE06 relaxation and search for lower states of the perfect supercell, in the DFT code (256 atoms): 37 s on one H200.", "HSE06 relaxation and search for lower states, in the DFT code (257 atoms): 2,496 s on 16 vCPUs (AMD EPYC 9755).", "HSE06 saddle search and search for lower states, in the DFT code (257 atoms): 9,145 s on 16 vCPUs (Intel Xeon).", "PBEsol relaxation and search for lower states of the perfect supercell, in the DFT code (256 atoms): 87 s on 8 vCPUs (AMD EPYC).", "PBEsol relaxation and search for lower states, in the DFT code (257 atoms): 375 s on 8 vCPUs (Intel Xeon).", "PBEsol saddle search and search for lower states, in the DFT code (257 atoms): 464 s on 8 vCPUs (AMD EPYC)."]}